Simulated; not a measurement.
{"what": "Modifying a surface, as before an etch: N replaced by O, on bare HfN(100)", "coverage": "2 exchanges in the cell, which is 2.5 per nm², or 1/4 for each (1×1) cell of the unreconstructed face", "series": "The coverage changes, through 1, 2, 4, 6 and 8 in the cell.", "method": "Plane-wave PAW DFT in our DFT code, with a smooth cutoff centred on 570 eV, a shifted 4×4 mesh, a dipole correction, and Gaussian smearing of 0.2 eV, extrapolated to zero. Slabs and gases were relaxed in r²SCAN+rVV10. RPBE and rev-vdW-DF2 are single points on the r²SCAN+rVV10 structures and lattice, and of those only rev-vdW-DF2 has dispersion. The cell keeps the untreated lattice, so a modified layer can be strained. Energies have no zero-point, thermal or spin–orbit terms, and none is a barrier. Each slab's energy had a search for lower electronic states, spin-polarised ones included. Each gas is the lowest of a few shapes, in each functional's own lowest spin, which needn't be the measured ground state.", "starting_surface": "Hf₃₂N₃₂, over 81.5 Å². The slab was cut from the bulk crystal, with 4 atomic layers. The lowest 2 are held at the bulk's places.", "search": "Basin hopping with short anneals, on the learned potentials PET-MAD-XS and PET-MAD-S (1.6), which have no spin, tried 8,024 structures, with the added atoms on the surface, in its bonds and beneath it. The surface's own atoms could move, but none was added or lost beyond the exchange, which fixes only the net composition. A structure didn't count if a molecule had come off, if two like added atoms had bonded, if one lay among the held atoms, or if it stood over 6 Å above the starting top. DFT calculated 8 of them and relaxed 4, with PET-MAD-S choosing the optimiser's steps. DFT ranked them without spin, apart from the few that had a search for lower states. The lowest in this cell needn't be the real surface's form, nor one that it can reach.", "known_errors": "This surface's values haven't been checked against measurements. On elemental metals, r²SCAN+rVV10 overbound 14 measured adatoms by a mean 12% of their bonds (0.41 eV), and RPBE erred by 5%. Against nine measured enthalpies of reactions among main-group gases, the bare electronic energies were off by a mean 2% (0.16 eV) in r²SCAN+rVV10, 8% in RPBE, 5% in rev-vdW-DF2 and 2% in HSE06. Against four of tungsten's fluorides, which also lack spin–orbit coupling, r²SCAN+rVV10 overbound by a mean 7% (0.9 eV). Removal energies haven't been checked against measurements, and aren't etch rates. They can jump by several eV between coverages, with how well the hole heals. Of about 1,600 whose remaining atoms another calculation also reached, a fifth were over 10% lower with the rest in its lowest known form. RPBE's removal energies can be far below the others'. In one test each on Si, TiN and HfO₂, relaxing the slabs in RPBE at its own volume raised them by 1, 5 and 19% (up to 0.65 eV), which closed under a fifth of that difference. A second search, twice as hard and from another seed, ended over 0.05 eV a cell above or below the first in 3 of 78 plain overlayers, and in 33 of 76 rebuilt layers. Those 33 differed by a median 3% of the mean reaction energy (0.04 eV), and four by over 10%. On the same structures and one k-point, VASP differed from our DFT code by a mean 0.7% in both 173 reaction energies (0.01 eV) and 100 removal energies (0.03 eV).", "doubts": ["Some of these results are doubtful; see the notes after them."], "lowest_structure_in_r²SCAN+rVV10": "The added atoms lie on the surface, and break none of its back bonds.", "reaction_energies_eV (negative is downhill)": [{"reaction": "N(surface) + H₂O(g) + 1/2 H₂(g) → O(surface) + NH₃(g)", "mean_from_the_starting_surface": {"r²SCAN+rVV10": 0.07, "RPBE": 0.17, "rev-vdW-DF2": 0.07}, "methods_on_its_sign": "they agree", "mean_from_1_to_2_in_the_cell": {"r²SCAN+rVV10": 0.1, "RPBE": 0.22, "rev-vdW-DF2": 0.11}}, {"reaction": "N(surface) + 1/2 O₂(g) → O(surface) + 1/2 N₂(g)", "mean_from_the_starting_surface": {"r²SCAN+rVV10": -1.42, "RPBE": -1.39, "rev-vdW-DF2": -1.52}, "methods_on_its_sign": "they agree"}], "taking_off_an_atom": {"about": "The energy to take one atom of the surface into the gas, alone or with ligands from within 5 Å. PET-MAD-S ranked up to 12 unlike atoms that have enough within that reach, mostly with only their own and the nearest others, and DFT relaxed what the easiest of those left behind. That had no further search, so each value is an upper bound on its reaction's energy in this cell. A lone atom was taken from a modified site. Bonds and moves are net changes, since a like atom can drop into the hole. Only these products were tried.", "from_this_surface": [{"leaves_as": "Hf(g)", "its_unpaired_electrons_in_r²SCAN+rVV10": 2, "energy_eV": {"r²SCAN+rVV10": 7.28, "RPBE": 6.08, "rev-vdW-DF2": 7.29}, "methods_on_the_sign": "they agree", "bonds_cut": {"Hf–N": 3, "Hf–O": 2}, "atoms_tried": 3, "largest_move_of_the_rest_Å": 0.22}, {"leaves_as": "HfO₂(g)", "its_unpaired_electrons_in_r²SCAN+rVV10": 0, "energy_eV": {"r²SCAN+rVV10": 10.14, "RPBE": 7.59, "rev-vdW-DF2": 9.76}, "methods_on_the_sign": "they agree", "bonds_cut": {"Hf–N": 3, "Hf–O": 8}, "its_ligands": "It had 2 of its 2 ligands already.", "atoms_tried": 3, "largest_move_of_the_rest_Å": 0.23, "doubts": ["Some of these results are doubtful; see the notes after them."], "notes_on_the_results": {"doubts": ["It's magnetic in r²SCAN+rVV10 (0.7 μB over all atoms) but hardly or not at all in RPBE, so that may be r²SCAN's known excess of magnetism."]}}, {"leaves_as": "NO(g)", "its_unpaired_electrons_in_r²SCAN+rVV10": 1, "energy_eV": {"r²SCAN+rVV10": 10.29, "RPBE": 8.53, "rev-vdW-DF2": 10.03}, "methods_on_the_sign": "they agree", "bonds_cut": {"Hf–N": 5, "Hf–O": 5}, "its_ligands": "It had none of its 1 ligand, and took 1 from other atoms.", "atoms_tried": 2, "largest_move_of_the_rest_Å": 0.08}], "from_the_starting_surface": [{"leaves_as": "Hf(g)", "its_unpaired_electrons_in_r²SCAN+rVV10": 2, "energy_eV": {"r²SCAN+rVV10": 8.68, "RPBE": 7.59, "rev-vdW-DF2": 8.72}, "methods_on_the_sign": "they agree", "bonds_cut": {"Hf–N": 5}, "atoms_tried": 1, "largest_move_of_the_rest_Å": 0.16}]}, "the_modified_layer": {"about": "All in r²SCAN+rVV10, as means over each group. For the surface's own atoms, two numbers are the values before and after the modification. Bonds are judged by distance. A back bond joins two of the starting surface's atoms, other than H and terminal groups, and counts as broken once it's 25% longer or another atom has gone into it. ICOHP (more negative for a stronger covalent bond, and not a bond energy) and the bond order ICOBI come from our DFT code's own, still provisional projection, and compare only between bonds of the same elements. Bader's charges are left out where their basins are in doubt. Löwdin's depend on the projection, and show only trends.", "added_atoms": [{"atoms": "2 O, bonded to 5 Hf", "height_over_those_Å": 0.43, "Bader_charge_e": -1.54, "Löwdin_charge_e": -0.73, "O–Hf": {"length_Å": 2.337, "range_Å": [2.24, 2.37], "ICOHP_eV": -2.8, "ICOBI": 0.34}}], "lowest_and_highest_added_atom_over_the_starting_top_Å": [-0.15, -0.15], "mean_distance_to_the_nearest_like_added_atom_Å": {"O": 3.16}, "the_surface's_atoms": [{"atoms": "6 Hf, bonded to 1 O of the added atoms", "rise_Å": -0.01, "Bader_charge_e": [2.01, 1.98], "change_of_Löwdin_charge_e": 0.0, "back_bonds_an_atom": {"before": 5.3, "kept": 4.3, "lost_in_the_exchange": 1.0}, "kept_back_bonds": {"to": "N", "length_Å": [2.242, 2.219], "ICOHP_eV": [-3.88, -4.08], "ICOBI": [0.53, 0.558]}}, {"atoms": "2 Hf, bonded to 2 O of the added atoms", "rise_Å": 0.05, "Bader_charge_e": [2.04, 1.91], "change_of_Löwdin_charge_e": -0.05, "size_of_the_Hirshfeld_moment_μB": [0, 0.19], "back_bonds_an_atom": {"before": 5.0, "kept": 3.0, "lost_in_the_exchange": 2.0}, "kept_back_bonds": {"to": "N", "length_Å": [2.223, 2.156], "ICOHP_eV": [-4.14, -4.79], "ICOBI": [0.599, 0.704]}}], "broken_back_bonds_in_the_cell": 0, "the_cell's_net_and_summed_absolute_moments_μB": {"after": [0.25, 0.9]}}, "levels_eV": {"work_function_before_and_after": {"r²SCAN+rVV10": [2.45, 2.9], "RPBE": [2.22, 2.56], "rev-vdW-DF2": [2.84, 3.09]}, "its_change": {"r²SCAN+rVV10": 0.45, "RPBE": 0.34, "rev-vdW-DF2": 0.25}}, "other_structures": {"others_that_r²SCAN+rVV10_relaxed_to_within_0.01_to_0.2_eV_a_cell": 2, "some_with_other_sites_or_bonds (which needn't be the next lowest)": [{"r²SCAN+rVV10_energy_above_this_one_eV_a_cell": 0.01, "added_atoms": "1 O bonded to 2 Hf; 1 O bonded to 5 Hf. Broken bonds of the surface's own: 0."}, {"r²SCAN+rVV10_energy_above_this_one_eV_a_cell": 0.81, "added_atoms": "1 O bonded to 5 Hf; 1 O bonded to 6 Hf, with at least one of those over 0.6 Å above it. Broken bonds of the surface's own: 0."}]}, "structure": {"about": "Relaxed in r²SCAN+rVV10, in Cartesian Å, and without its 32 deepest atoms.", "cell": [[9.03, 0.0, 0.0], [0.0, 9.03, 0.0], [0.0, 0.0, 26.0]], "added": ["O 2.27 4.53 8.69", "O 4.50 6.76 8.69"], "others": ["N 6.76 4.53 8.90", "N 2.27 9.02 8.90", "N 0.01 6.76 8.90", "N 4.50 2.27 8.90", "N 0.02 2.27 8.84", "N 6.76 9.01 8.84", "Hf 2.15 6.88 8.74", "Hf 4.62 4.41 8.74", "Hf 8.93 4.50 8.69", "Hf 6.87 6.78 8.69", "Hf 2.25 2.16 8.69", "Hf 4.53 0.10 8.69", "Hf 9.02 0.01 8.68", "Hf 6.78 2.25 8.68", "N 2.27 6.76 6.58", "N 4.50 4.53 6.58", "Hf 6.77 4.51 6.54", "Hf 9.03 6.77 6.54", "Hf 2.26 0.00 6.54", "Hf 4.52 2.26 6.54", "N 0.02 4.51 6.54", "N 6.75 6.78 6.54", "N 2.25 2.28 6.54", "N 4.52 9.01 6.54", "N 9.02 0.01 6.51", "N 6.78 2.25 6.51", "Hf 6.77 9.03 6.50", "Hf 0.00 2.26 6.50", "Hf 2.26 4.52 6.46", "Hf 4.51 6.77 6.46"]}, "notes_on_the_results": {"doubts": ["It's magnetic in r²SCAN+rVV10 (0.9 μB over all atoms) but hardly or not at all in rev-vdW-DF2, so that may be r²SCAN's known excess of magnetism."]}, "run_times": ["r²SCAN+rVV10 relaxation of the starting surface in our DFT code, with other functionals' single points (64 atoms): 7,246 s on 16 vCPUs (Intel Xeon).", "r²SCAN+rVV10 relaxations of a gas in our DFT code, with other functionals' single points, 8 runs (1 to 4 atoms): 29 to 1,340 s each on 8 vCPUs (AMD EPYC, AMD EPYC 9755, Intel Xeon).", "relaxations with the treatment undone, on the learned potential PET-MAD-S (1.6): 67 s on 32 vCPUs (AMD EPYC 9755).", "r²SCAN+rVV10 relaxations of the surfaces that products leave behind, in our DFT code, with other functionals' single points, 2 runs (62 to 63 atoms): 1,274 to 14,023 s each on 32 vCPUs (AMD EPYC, Intel Xeon 6975P-C).", "basin hopping on the learned potentials PET-MAD-XS and PET-MAD-S (1.6), 2 runs (64 atoms): 508 to 893 s each on 16 vCPUs (AMD EPYC).", "r²SCAN+rVV10 relaxations of a coverage's candidates in our DFT code, with other functionals' single points (64 atoms): 8,056 s on 32 vCPUs (Intel Xeon)."]}